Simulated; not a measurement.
{"formula": "Sc3P", "space_group": "Pnma", "property": "surface energy and work function", "of": {"face": "(1 0 0)", "termination": "Sc, with P at 0.68 Å beneath it as cut"}, "method": {"name": "r²SCAN on a slab", "program": "dft", "known_error": "In our r²SCAN tests, work functions were 0.2 eV too low on average and up to 0.7 (37 faces of 16 crystals), and five elements' mean surface energies within 21% of measurement; compounds' are untested."}, "notes": ["The surface stress is rough: in our test on one face of a metal, it went from 0.8 to 1.9 N/m with the mesh and the thickness.", "The cut breaks 32.9 Sc–Sc (3.06 to 3.62 Å) and 12.3 Sc–P (2.69 Å) bonds per nm², besides 4.1 Sc–P (3.45 Å) contacts, for the two new faces together.", "The slab is bare and stoichiometric. A learned potential (PET-OMat) chose its cut and starting positions, from which r²SCAN relaxed it. A reconstruction may have been missed, and no other thickness was tried."], "values": {"surface_energy_J_per_m2": 1.62, "work_function_eV": 3.4, "tensile_surface_stress_averaged_over_directions_N_per_m": 1.4, "outer_atoms_move_out_from_slab_middle_A": {"Sc": -0.18}}, "structure": {"cell": {"a": 6.788, "b": 8.436, "c": 5.767}, "sites": [["Sc", "4c", 0.0268, 0.25, 0.1419], ["Sc", "8d", 0.1752, 0.0505, 0.6503], ["P", "4c", 0.3734, 0.25, 0.9279]], "relaxed_in": "r²SCAN", "starting_structure": "a calculated one from the Materials Project", "slab": {"atoms": 32, "thickness_A": 13.6, "surface_cell": {"a": 5.77, "b": 8.44, "gamma": 90.0}}}, "ground_state": {"method": "r²SCAN", "program": "dft", "energy_above_hull_meV_per_atom": 0, "magnetic_order": "none"}, "notes_on_the_results": {"notes": ["Another cut of this face gives 1.56 J/m², as the mean of its two sides.", "Another cut of this face gives 1.57 J/m², as the mean of its two sides."]}, "run_times": {"this_property": ["The learned potential PET-OMat, first guess at the structure, which DFT may not use (16 atoms): 12 s on 4 vCPUs (AMD EPYC).", "The learned potential PET-OMat, screening and relaxations of candidate slabs, 4 runs (at most 112 atoms): from 34 s (1 face) to 3.5 min (13 faces) on 16 vCPUs, summing to 5.8 min.", "r²SCAN relaxation in a fixed cell, 6 runs (cell with vacuum): from 43 s (32 atoms, 42 k-points, 4 steps) to 4.1 min (64 atoms, 20 k-points, 6 steps) on 16 vCPUs (AMD EPYC), summing to 8.6 min.", "r²SCAN single point, 10 runs: from 24 s (16 atoms, 640 k-points) to 3.0 min (64 atoms, 35 k-points, cell with vacuum) on 16 vCPUs (AMD EPYC), summing to 9.0 min.", "Together these used 6.3 vCPU-hours.", "These runs were for 6 cuts of its faces together."]}}